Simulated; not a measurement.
{"formula": "Sc2Pd8P", "space_group": "Immm", "property": "orbital make-up of the electronic states", "method": {"name": "r²SCAN, with Löwdin's projections of the states", "program": "our DFT code", "known_error": "In our tests on 61 crystals, our DFT code and VASP agreed within 0.05 eV on a centre and 1 point on a share nine times in ten, but another choice of orbitals often changes a share by 10 to 60% of itself, and typically moves a centre by 0.1 eV, or by 0.3 for an early metal's d and 0.7 for a metal's p."}, "notes": ["Our DFT code projects the states on free atoms' orbitals, made orthogonal by Löwdin's method, and our own script averages over energy, so counts and shares are approximate.", "A shell's centre is the mean energy of the middle 80% of its filled states, over all its element's atoms, and its marks are the means around their 10% and 90% points. Its count includes its share of the bonds, so a formally empty shell has one too.", "Energies are from the Fermi level, and states are counted down to −12 eV, or −17 for Sc 3d and P 3p. A shell may have gaps between its marks, so its centre is a mean and needn't be a level. Weight in a distant band can pull a mark far out, and the centre too.", "Densities of states are of both spins, and are converged to about 5%, except beside narrow peaks and in dips. Those at the Fermi level are averaged over about 0.1 eV, so beside a steep edge they take in its tail.", "The rest of the states lies in shells that aren't named, such as most elements' outer s, or in no orbital, as between the atoms. Most metals' empty p shells aren't projected on, so their neighbours' counts and shares take in part of that weight.", "The d shell of Sc is wide enough to take in part of the neighbours' states, so its weight in the filled states and at the Fermi level can be too high."], "structure": {"cell": {"a": 4.522, "b": 5.647, "c": 13.53}, "sites": [["Sc", "4i", 0, 0, 0.1884], ["Pd", "4g", 0, 0.2539, 0], ["Pd", "4j", 0.5, 0, 0.3102], ["Pd", "8l", 0, 0.2557, 0.3701], ["P", "2c", 0.5, 0.5, 0]], "relaxed_in": "r²SCAN", "starting_structure": "a calculated one from the Alexandria database"}, "values": {"filled_shells": {"Sc 3d": {"electrons_per_atom": 1.7, "centre_eV": -2.65, "lower_mark_eV": -4.7, "upper_mark_eV": -0.4}, "Pd 4d": {"electrons_per_atom": 9.3, "centre_eV": -3.07, "lower_mark_eV": -4.9, "upper_mark_eV": -1.4}, "P 3p": {"electrons_per_atom": 3.5, "centre_eV": -5.02, "lower_mark_eV": -6.7, "upper_mark_eV": -0.8}}, "states_at_the_fermi_level_per_eV_per_atom": 0.35, "mean_states_per_eV_per_atom_in_ranges_from_the_fermi_level": {"−1.5 to 0 eV": 0.72, "−0.3 to 0 eV": 0.35, "0 to 0.3 eV": 0.32, "0 to 1.5 eV": 0.31}, "shares_at_the_fermi_level_percent": {"Pd 4d": 35, "Sc 3d": 23, "P 3p": 14, "the rest": 28}, "states_at_the_fermi_level_per_eV_per_atom_of_its_element": {"Sc 3d": 0.44, "Pd 4d": 0.17, "P 3p": 0.52}}, "ground_state": {"method": "r²SCAN", "program": "our DFT code", "energy_above_hull_meV_per_atom": 84, "magnetic_order": "none"}, "notes_on_the_results": {"notes": ["Within 1.5 eV of the Fermi level the density of states, per eV and atom and averaged over about 0.1 eV, is highest (1.18) at −1.45 eV. Within 1.5 eV of the Fermi level it is lowest (0.25) at +0.65 eV."]}, "run_times": {"this_property": ["Our DFT code, r²SCAN single point with density of states (11 atoms, 8×8×8 k-mesh, 15×15×15 k-mesh for the density of states): 99 s on 16 vCPUs (Intel Xeon)."]}}